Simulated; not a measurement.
{"material": "Cd(0001) on Ti-ended Ti₃AlC₂(0001) (312 MAX structure)", "family": "metal films on conducting carbides and nitrides", "design": {"metal": "Cd(0001)", "substrate": "Ti3AlC2(0001):Ti"}, "interface": "Cd(0001) on Ti-ended Ti₃AlC₂(0001) (312 MAX structure)", "metal_structure": "hcp", "model": "A clean film on a clean face, at 0 K. It is strained to a common cell with at least six of its atoms to a layer, and never to a smaller one or a multiple of that, even where the two lattices match, so it usually meets the face at many different sites. The work of adhesion is the work to part them, or twice the metal's surface energy if that is less. The contact angle follows from it by the Young–Dupré equation.", "method": "r²SCAN+rVV10 with PAW at 450 eV, in the DFT code. The learned potential PET-MAD searched for the face's reconstruction and the film's placing, and DFT relaxed the lowest that it found, with the ceramic's lower half held and the film's outer layers rigid. There is no dipole correction. Each material's crystal and surface energy, and an insulator's band edges, were calculated once beforehand, and aren't among this design's timed runs.", "check_against_measurements": {"summary": "The work of adhesion was compared with published wetting, mostly read at second hand (Samsonov 1980, Xiao 1996, Nicholas 1998, Frage 2002, and others). Nearly all is of liquid drops, whose works were divided by 0.78, the median ratio of the liquids' measured tensions to the calculated surface energies. Only six pairs on these crystals were scored, too few for a verdict. Changes between Ag, Cu, Co and Ni on TiN were 0.89 J/m² off, against 1.68 for predicting none. The one change of substrate was 2.7 J/m² off, against a single doubtful angle for Co on ZrN, so the least change is supported only for a change of metal. On TiN and TiC, Ag, Cu, Co and Sn came out 0.5 to 1.2 J/m² too high. Pairs that reacted in the laboratory or were disputed were left out, though some are allowed here, such as Co on TiC. The angle was not scored, and the height is unchecked. Those six are all on the rock salt structure. Two that were found later, Cu on Mo₂C and Ag on Ti₂SnC, were missed by 0.1 and 0.2 J/m². The second was calculated to wet fully, so its value is just twice silver's surface energy. The other structures are unchecked, as are films of Sb, Bi and compounds.", "properties": {"work of adhesion": {"bar": "missed, with an error in a change of 1.30 J/m² where at most 0.45 was allowed, on 4 independent changes where 8 were needed", "least_change_taken_as_resolved": "1.5 J/m²"}}}, "warnings": ["This face's ending names its highest atoms, or an ionic crystal's highest cation, which needn't make up its whole outer plane."], "caution": "Some of these results are doubtful; see the notes after them.", "work_of_adhesion_J_per_m2": 0.92, "work_to_part_J_per_m2": 3.06, "work_to_part_before_sides_relax_J_per_m2": 3.22, "work_to_part_by_PET_MAD_J_per_m2": 2.81, "given_back_as_sides_relax_J_per_m2": {"film": 0.15, "ceramic": 0.01}, "contact_angle_degrees": 0, "metal_surface_energy_J_per_m2": 0.46, "ceramic_surface_energy_mean_of_both_faces_J_per_m2": 2.29, "first_layer_above_highest_ceramic_atom_angstrom": 2.43, "first_layer_to_nearest_ceramic_atom": {"Cd–Ti": {"least_angstrom": 2.94, "mean_angstrom": 2.99, "film_atoms": 7, "film_atoms_near_the_least": 7, "near_means_within_angstrom": 0.35}, "Cd–C": {"least_angstrom": 3.84, "mean_angstrom": 3.89, "film_atoms": 7, "film_atoms_near_the_least": 7, "near_means_within_angstrom": 0.35}, "Cd–Al": {"least_angstrom": 9.38, "mean_angstrom": 9.44, "film_atoms": 7, "film_atoms_near_the_least": 7, "near_means_within_angstrom": 0.35}}, "in_the_top_angstrom_of_a_cell_of_the_bare_face": "1 Ti", "area_angstrom2": 56.9, "film_principal_strains": [0.032, 0.032], "angle_as_laid_between_film_shortest_in_plane_bond_and_face_shortest_repeat_degrees": 21.8, "k_mesh": [4, 4, 1], "crystals": ["Ti₃AlC₂ is indexed in P63/mmc, with a = 3.064 Å, c = 18.600 Å, as DFT relaxed it. It started from the Materials Project's entry mp-3747, which PET-MAD relaxed first."], "structure_relaxed_by_PET_MAD": {"cell_angstrom": [[-1.532, 7.96, 0.0], [-7.66, 2.653, 0.0], [0.0, 0.0, 37.813]], "elements": ["Ti", "Ti", "Ti", "Ti", "Ti", "Ti", "Ti", "C", "C", "C", "C", "C", "C", "C", "Ti", "Ti", "Ti", "Ti", "Ti", "Ti", "Ti", "C", "C", "C", "C", "C", "C", "C", "Ti", "Ti", "Ti", "Ti", "Ti", "Ti", "Ti", "Al", "Al", "Al", "Al", "Al", "Al", "Al", "Ti", "Ti", "Ti", "Ti", "Ti", "Ti", "Ti", "C", "C", "C", "C", "C", "C", "C", "Ti", "Ti", "Ti", "Ti", "Ti", "Ti", "Ti", "C", "C", "C", "C", "C", "C", "C", "Ti", "Ti", "Ti", "Ti", "Ti", "Ti", "Ti", "Al", "Al", "Al", "Al", "Al", "Al", "Al", "Cd", "Cd", "Cd", "Cd", "Cd", "Cd", "Cd", "Cd", "Cd", "Cd", "Cd", "Cd", "Cd", "Cd", "Cd", "Cd", "Cd", "Cd", "Cd", "Cd", "Cd", "Cd", "Cd", "Cd", "Cd", "Cd", "Cd", "Cd"], "positions_angstrom": [[-3.062, 3.549, 21.791], [-7.664, 6.195, 21.788], [-1.537, 0.891, 21.79], [-6.126, 3.542, 21.787], [-1.54, 6.202, 21.786], [-6.13, 8.849, 21.784], [-4.604, 6.194, 21.792], [-1.532, 4.429, 20.736], [-6.131, 7.079, 20.735], [-7.661, 4.425, 20.738], [-4.596, 4.427, 20.737], [-7.661, 9.734, 20.734], [-3.064, 1.775, 20.737], [-3.07, 7.082, 20.738], [-7.662, 7.966, 19.432], [-4.598, 7.965, 19.433], [-6.13, 5.311, 19.432], [-3.066, 5.313, 19.433], [-4.596, 2.659, 19.432], [-1.533, 2.658, 19.432], [-7.662, 2.659, 19.432], [-3.066, 3.541, 18.135], [-7.662, 6.194, 18.135], [-1.534, 0.888, 18.135], [-6.13, 3.541, 18.135], [-1.534, 6.195, 18.134], [-6.13, 8.848, 18.134], [-4.598, 6.194, 18.135], [-1.535, 4.425, 17.06], [-6.131, 7.078, 17.06], [-7.663, 4.425, 17.06], [-4.599, 4.425, 17.06], [-7.663, 9.732, 17.06], [-3.067, 1.772, 17.06], [-3.067, 7.079, 17.06], [-7.663, 7.964, 14.768], [-4.599, 7.964, 14.768], [-6.131, 5.31, 14.768], [-3.067, 5.31, 14.768], [-4.599, 2.657, 14.768], [-1.535, 2.657, 14.768], [-0.003, 0.003, 14.768], [-1.532, 4.422, 12.473], [-6.128, 7.076, 12.473], [-7.66, 4.422, 12.473], [-4.596, 4.422, 12.473], [-7.66, 9.729, 12.473], [-3.064, 1.769, 12.473], [-3.064, 7.076, 12.473], [-3.064, 3.538, 11.401], [-7.66, 6.191, 11.401], [-1.532, 0.884, 11.401], [-6.128, 3.538, 11.401], [-1.532, 6.191, 11.401], [-6.128, 8.845, 11.401], [-4.596, 6.191, 11.401], [-7.66, 7.96, 10.104], [-4.596, 7.96, 10.104], [-6.128, 5.307, 10.104], [-3.064, 5.307, 10.104], [-4.596, 2.653, 10.104], [-1.532, 2.653, 10.104], [-0.0, -0.0, 10.104], [-1.532, 4.422, 8.824], [-6.128, 7.076, 8.824], [-7.66, 4.422, 8.824], [-4.596, 4.422, 8.824], [-7.66, 9.729, 8.824], [-3.064, 1.769, 8.824], [-3.064, 7.076, 8.824], [-3.064, 3.538, 7.735], [-7.66, 6.191, 7.735], [-1.532, 0.884, 7.735], [-6.128, 3.538, 7.735], [-1.532, 6.191, 7.735], [-6.128, 8.845, 7.735], [-4.596, 6.191, 7.735], [-7.66, 7.96, 5.5], [-4.596, 7.96, 5.5], [-6.128, 5.307, 5.5], [-3.064, 5.307, 5.5], [-4.596, 2.653, 5.5], [-1.532, 2.653, 5.5], [-1.532, 7.96, 5.5], [-6.14, 15.876, 24.23], [-7.69, 7.979, 24.191], [-7.678, 13.263, 24.24], [-9.146, 10.654, 24.226], [-10.75, 13.271, 24.236], [-6.075, 10.597, 24.216], [-12.27, 15.966, 24.242], [-4.569, 9.083, 26.892], [-7.059, 10.946, 26.911], [-6.46, 13.987, 26.837], [-9.353, 12.794, 26.842], [-8.869, 15.822, 27.033], [-11.768, 14.643, 26.848], [-9.801, 9.68, 26.892], [-7.168, 15.589, 29.528], [-8.044, 9.524, 29.528], [-7.606, 12.556, 29.528], [-10.451, 11.419, 29.528], [-10.013, 14.452, 29.528], [-5.198, 10.661, 29.528], [-12.421, 16.347, 29.528], [-4.542, 9.018, 32.313], [-6.949, 10.914, 32.313], [-6.512, 13.946, 32.313], [-9.357, 12.809, 32.313], [-8.919, 15.841, 32.313], [-11.764, 14.704, 32.313], [-9.794, 9.776, 32.313]]}, "structure_relaxed_by_DFT": {"cell_angstrom": [[-1.532, 7.96, 0.0], [-7.66, 2.653, 0.0], [0.0, 0.0, 37.813]], "elements": ["Ti", "Ti", "Ti", "Ti", "Ti", "Ti", "Ti", "C", "C", "C", "C", "C", "C", "C", "Ti", "Ti", "Ti", "Ti", "Ti", "Ti", "Ti", "C", "C", "C", "C", "C", "C", "C", "Ti", "Ti", "Ti", "Ti", "Ti", "Ti", "Ti", "Al", "Al", "Al", "Al", "Al", "Al", "Al", "Ti", "Ti", "Ti", "Ti", "Ti", "Ti", "Ti", "C", "C", "C", "C", "C", "C", "C", "Ti", "Ti", "Ti", "Ti", "Ti", "Ti", "Ti", "C", "C", "C", "C", "C", "C", "C", "Ti", "Ti", "Ti", "Ti", "Ti", "Ti", "Ti", "Al", "Al", "Al", "Al", "Al", "Al", "Al", "Cd", "Cd", "Cd", "Cd", "Cd", "Cd", "Cd", "Cd", "Cd", "Cd", "Cd", "Cd", "Cd", "Cd", "Cd", "Cd", "Cd", "Cd", "Cd", "Cd", "Cd", "Cd", "Cd", "Cd", "Cd", "Cd", "Cd", "Cd"], "positions_angstrom": [[-3.06, 3.55, 21.776], [-7.664, 6.19, 21.772], [-1.54, 0.889, 21.777], [-6.124, 3.534, 21.772], [-1.542, 6.202, 21.768], [-6.13, 8.847, 21.767], [-4.607, 6.19, 21.774], [-1.534, 4.428, 20.724], [-6.134, 7.077, 20.722], [-7.664, 4.422, 20.728], [-4.598, 4.424, 20.724], [-7.663, 9.732, 20.72], [-3.066, 1.775, 20.726], [-3.072, 7.082, 20.725], [-7.665, 7.963, 19.418], [-4.6, 7.962, 19.417], [-6.132, 5.308, 19.417], [-3.069, 5.311, 19.416], [-4.597, 2.657, 19.417], [-1.536, 2.656, 19.418], [-7.664, 2.658, 19.417], [-3.066, 3.541, 18.134], [-7.663, 6.194, 18.134], [-1.535, 0.888, 18.135], [-6.131, 3.541, 18.134], [-1.535, 6.195, 18.133], [-6.131, 8.848, 18.133], [-4.599, 6.195, 18.134], [-1.535, 4.426, 17.057], [-6.13, 7.078, 17.057], [-7.662, 4.425, 17.057], [-4.598, 4.425, 17.057], [-7.662, 9.732, 17.057], [-3.066, 1.772, 17.057], [-3.067, 7.079, 17.057], [-7.661, 7.962, 14.768], [-4.597, 7.962, 14.767], [-6.129, 5.309, 14.767], [-3.065, 5.309, 14.768], [-4.597, 2.656, 14.767], [-1.533, 2.656, 14.767], [-0.002, 0.002, 14.767], [-1.532, 4.422, 12.473], [-6.128, 7.076, 12.473], [-7.66, 4.422, 12.473], [-4.596, 4.422, 12.473], [-7.66, 9.729, 12.473], [-3.064, 1.769, 12.473], [-3.064, 7.076, 12.473], [-3.064, 3.538, 11.401], [-7.66, 6.191, 11.401], [-1.532, 0.884, 11.401], [-6.128, 3.538, 11.401], [-1.532, 6.191, 11.401], [-6.128, 8.845, 11.401], [-4.596, 6.191, 11.401], [-7.66, 7.96, 10.104], [-4.596, 7.96, 10.104], [-6.128, 5.307, 10.104], [-3.064, 5.307, 10.104], [-4.596, 2.653, 10.104], [-1.532, 2.653, 10.104], [-0.0, 0.0, 10.104], [-1.532, 4.422, 8.824], [-6.128, 7.076, 8.824], [-7.66, 4.422, 8.824], [-4.596, 4.422, 8.824], [-7.66, 9.729, 8.824], [-3.064, 1.769, 8.824], [-3.064, 7.076, 8.824], [-3.064, 3.538, 7.735], [-7.66, 6.191, 7.735], [-1.532, 0.884, 7.735], [-6.128, 3.538, 7.735], [-1.532, 6.191, 7.735], [-6.128, 8.845, 7.735], [-4.596, 6.191, 7.735], [-7.66, 7.96, 5.5], [-4.596, 7.96, 5.5], [-6.128, 5.307, 5.5], [-3.064, 5.307, 5.5], [-4.596, 2.653, 5.5], [-1.532, 2.653, 5.5], [-1.532, 7.96, 5.5], [-6.162, 15.856, 24.205], [-7.702, 7.986, 24.148], [-7.682, 13.252, 24.22], [-9.14, 10.659, 24.207], [-10.759, 13.279, 24.229], [-6.066, 10.594, 24.199], [-12.27, 15.975, 24.233], [-4.547, 9.089, 26.85], [-7.052, 10.937, 26.887], [-6.458, 13.994, 26.811], [-9.337, 12.8, 26.82], [-8.859, 15.823, 26.968], [-11.78, 14.646, 26.83], [-9.796, 9.675, 26.862], [-7.166, 15.583, 29.43], [-8.041, 9.518, 29.43], [-7.604, 12.55, 29.43], [-10.449, 11.413, 29.43], [-10.011, 14.446, 29.43], [-5.196, 10.655, 29.43], [-12.418, 16.341, 29.43], [-4.54, 9.013, 32.215], [-6.947, 10.908, 32.215], [-6.509, 13.94, 32.215], [-9.354, 12.803, 32.215], [-8.917, 15.836, 32.215], [-11.762, 14.698, 32.215], [-9.792, 9.771, 32.215]]}, "work_of_adhesion_is_capped": "The calculated work to part is larger than the metal's own work of cohesion, so the work of adhesion is the latter. The work to part is the interface's, and a margin of under about 0.1 J/m² doesn't settle which would break first.", "notes_on_the_results": {"known_limit": "The work to part is the strained film's, while the metal's surface energy is the unstrained one. The contact angle, the cap on the work of adhesion and any interface energy therefore mix the two, and may be biased where the strain changes the film's area by over 5%, as it does in this cell. The size of that bias wasn't calculated. ", "warnings": ["The first layer's atoms have moved sideways against one another by 1.1 Å in rms, so that layer has turned or rearranged under the rest of the film, and the results are for that structure. In PET-MAD this placing takes 2.81 J/m² to part, against a median of 2.81 for all 16.", "Relaxed from where they part, the two sides would give 3.17 J/m². The work to part is less, since a side lies lower when it's relaxed as it was first made."]}, "run_times": ["search of a film's placings with PET-MAD (112 atoms): 49 s on 16 vCPUs (AMD EPYC).", "r²SCAN+rVV10 relaxation of a slab, 5 runs (28 to 112 atoms): 68 to 353 s each on 16 vCPUs (AMD EPYC)."]}